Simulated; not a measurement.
{"material": "RuGa on ZnO(0001)", "family": "contacts to zinc oxide and gallium oxide", "design": {"semiconductor": "ZnO", "face": "(0001)", "contact": "RuGa"}, "name": "RuGa on ZnO(0001)", "semiconductor": "ZnO", "semiconductor_face": "(0001)", "contact": "RuGa", "contact_structure": "relaxed from COD 1523920", "contact_space_group": "Pm-3m", "spin": "none, so any magnetic order is left out", "terminating_element": null, "segregated_element": null, "method": "Periodic cells of alternating semiconductor and contact, each with two interfaces and its own orientation of the contact, which takes the strain. The learned potential PET-MAD chose each cell's endings and arrangement. Our DFT code then relaxed all but the semiconductor's middle in r²SCAN (PAW, 480 eV). A barrier joins r²SCAN's Fermi level to the bulk's HSE06 band edges through the electrostatic potential in that middle, with spin–orbit coupling in the valence edge. It is the named face's, and the interface energy is the mean of that face's and the opposite one's. The interface energy is against the bulk semiconductor and the strained contact, whose strain energy is the learned potential's, at the chemical potentials given, which are in the middle of any range that is left free, and against the pure element for any added atoms. That with no reservoir has each cell at the potentials that favour it least, of those that the two crystals allow. A relaxation has settled once its forces are under 0.12 eV/Å and the next step promises under 0.03 eV, or once they are under 0.35 eV/Å and two steps have gained under 0.03 eV.", "check_against_measurements": {"summary": "This method failed its comparison with measurements on such contacts. Against published electron barriers of 28 contacts on ZnO and β-Ga₂O₃, it was 0.57 eV off (root mean square), and 0.28 eV too low on average. The difference between two contacts was 0.75 eV off, which is worse than the 0.25 eV of predicting none, as it makes barriers vary with the metal far more than measured ones do. Compounds and interface energies are unchecked. That comparison came before the search was made to favour stoichiometric faces, and a rerun of most of its cases was still worse than predicting none. The calculated gaps of ZnO and β-Ga₂O₃ are only 2.50 and 4.19 eV, against a measured 3.35 (as quoted in Allen's thesis, University of Canterbury, 2008) and 4.88 (as quoted by Mock et al., Physical Review B 96, 245205, 2017), so hole barriers are probably too low. So these values are this method's, and aren't known to be a real contact's.", "properties": {}}, "notes": ["with one cell, the barrier is that of the arrangement found, and another search could give a different one", "on this polar face the barrier is rough, as the potential's slope in the semiconductor's middle is followed in a straight line to the face", "every interface is clean and at 0 K; the search lets the outer 3 to 4 Å of each crystal mix, which for a reactive metal can take up most or all of the contact, as that may be only 11 Å thick", "the search is short and can miss the lowest arrangement, and the barriers have no image lowering or band bending", "the k-mesh is shifted to leave out the zone's centre, so states at a band's very edge aren't sampled; a negative barrier means that the Fermi level lies in the band, and its size is rough", "VASP supplied the band edges' small steps from the k-mesh to the true extrema, and the spin–orbit shift", "in choosing the cells, any more or less O than a stoichiometric face has was priced at whichever end of the semiconductor's range of chemical potentials favours it least", "the search could add or remove outer atoms, so the element that meets the contact needn't be the one that usually ends this face"], "caution": "Some of these results are doubtful; see the notes after them.", "electron_barrier_eV": -0.29, "hole_barrier_eV": 2.79, "hse06_band_gap_eV": 2.5, "interface_energy_J_per_m2": 1.5, "interface_energy_with_no_reservoir_J_per_m2": 1.79, "values_are": "means over the cells", "cells_without_a_result": 0, "barrier_standard_error_eV": 0.27, "barrier_standard_error_is": "from the 0.27 eV by which such a contact's cells usually scatter", "chemical_potentials_against_the_elements_eV": {"Zn": -1.64, "O": -1.64, "Ru": -0.32, "Ga": -0.32}, "cells": [{"contact_face": "(111)", "contact_strains_percent": [1.0, 1.0], "area_angstrom2": 63.6, "formula": "Ga33O63Ru26Zn63", "electron_barrier_eV": -0.29, "hole_barrier_eV": 2.79, "interface_energy_J_per_m2": 1.5, "rough_electron_barrier_at_the_opposite_face_eV": 0.48, "k_mesh": [4, 4, 1], "largest_force_eV_per_angstrom": 0.105, "relaxation_settled": true, "thickest_mixed_layer_angstrom": 0.0, "contact_atoms": 59, "contact_atoms_over_3.6_angstrom_from_the_semiconductors": 39, "structure_from_the_learned_potential": {"lattice_angstrom": [[-1.619, 8.415, 0.0], [-6.478, -5.61, 0.0], [3.257, -2.158, 37.172]], "species": ["Ru", "Ru", "Ru", "Ru", "Ga", "Ga", "Ga", "Ga", "Ru", "Ru", "Ga", "Ga", "Ga", "Zn", "O", "O", "O", "O", "O", "O", "O", "Zn", "Zn", "Zn", "Zn", "Zn", "Zn", "O", "O", "O", "O", "O", "O", "O", "Zn", "Zn", "Zn", "Zn", "Zn", "Zn", "Zn", "O", "O", "O", "O", "O", "O", "O", "Zn", "Zn", "Zn", "Zn", "Zn", "Zn", "Zn", "O", "O", "O", "O", "O", "O", "O", "Zn", "Zn", "Zn", "Zn", "Zn", "Zn", "Zn", "O", "O", "O", "O", "O", "O", "O", "Zn", "Zn", "Zn", "Zn", "Zn", "Zn", "Zn", "O", "O", "O", "O", "O", "O", "O", "Zn", "Zn", "Zn", "Zn", "Zn", "Zn", "Zn", "O", "O", "O", "O", "O", "O", "O", "Zn", "Zn", "Zn", "Zn", "Zn", "Zn", "Zn", "Zn", "Zn", "O", "O", "O", "O", "O", "Zn", "Zn", "O", "O", "Zn", "Zn", "Zn", "Zn", "O", "Zn", "Zn", "O", "O", "O", "O", "O", "O", "Zn", "Zn", "Zn", "Zn", "Ga", "Ga", "Ga", "Ga", "Ga", "Ga", "Ru", "Ru", "Ru", "Ru", "Ga", "Ga", "Ga", "Ga", "Ru", "Ru", "Ru", "Ru", "Ga", "Ga", "Ga", "Ga", "Ru", "Ru", "Ru", "Ru", "Ga", "Ga", "Ga", "Ga", "Ru", "Ru", "Ru", "Ru", "Ga", "Ga", "Ga", "Ga", "Ru", "Ru", "Ru", "Ru", "Ga", "Ga", "Ga", "Ga"], "cartesian_positions_angstrom": [[-4.577, 3.487, -14.823], [-3.726, -0.658, -14.714], [-6.984, -3.518, -14.612], [-7.797, 0.681, -14.48], [-2.928, 1.625, -13.948], [-7.021, 3.058, -13.876], [-3.712, 5.754, -13.892], [-6.184, -1.209, -13.799], [-2.146, 3.806, -12.975], [-4.454, -3.0, -12.986], [-3.557, -0.719, -12.395], [-4.597, 3.452, -12.427], [-7.928, 0.792, -12.05], [-6.517, -3.908, -11.657], [-1.612, 8.139, -11.022], [-1.646, 2.77, -11.092], [-4.918, -2.833, -10.833], [-6.623, 0.118, -10.725], [-3.296, -0.117, -10.686], [-4.778, 2.846, -10.669], [-3.006, 5.663, -10.782], [-3.116, 1.828, -10.164], [-5.132, -1.032, -10.09], [-1.58, 4.443, -10.034], [-4.818, 4.883, -10.155], [-1.558, -0.907, -9.999], [-6.44, 2.012, -10.009], [-3.227, 1.859, -8.215], [-4.897, -0.933, -8.172], [-1.619, 4.632, -8.118], [-1.623, -0.927, -8.092], [-4.834, 4.72, -8.209], [-6.461, 1.893, -8.095], [-6.483, -3.755, -8.132], [-3.225, 5.602, -7.484], [-4.908, -2.844, -7.554], [-3.282, -0.001, -7.516], [-1.573, 2.732, -7.496], [-6.497, 0.01, -7.482], [-4.812, 2.846, -7.534], [-6.472, -5.544, -7.482], [-4.848, -2.802, -5.56], [-6.478, 0.002, -5.528], [-3.25, 0.004, -5.553], [-4.849, 2.815, -5.567], [0.002, -0.006, -5.509], [-1.63, 2.803, -5.523], [-3.238, 5.612, -5.53], [-6.47, -3.734, -4.907], [-1.621, 4.668, -4.897], [-4.859, -0.947, -4.903], [-6.467, 1.878, -4.904], [-1.626, -0.928, -4.902], [-3.245, 1.869, -4.898], [-4.864, 4.679, -4.901], [-6.478, -3.74, -2.929], [-1.619, 4.675, -2.929], [-4.858, -0.935, -2.929], [-6.478, 1.87, -2.929], [-1.619, -0.935, -2.929], [-3.239, 1.87, -2.929], [-4.858, 4.675, -2.929], [-4.858, -2.805, -2.296], [-6.478, 0.0, -2.296], [-3.239, 0.0, -2.296], [-4.858, 2.805, -2.296], [0.0, 0.0, -2.296], [-1.619, 2.805, -2.296], [-3.239, 5.61, -2.296], [-4.858, -2.805, -0.316], [-6.478, 0.0, -0.316], [-3.239, 0.0, -0.316], [-4.858, 2.805, -0.316], [0.0, 0.0, -0.316], [-1.619, 2.805, -0.316], [-3.239, 5.61, -0.316], [-6.478, -3.74, 0.316], [-1.619, 4.675, 0.316], [-4.858, -0.935, 0.316], [-6.478, 1.87, 0.316], [-1.619, -0.935, 0.316], [-3.239, 1.87, 0.316], [-4.858, 4.675, 0.316], [-6.478, -3.74, 2.296], [-1.619, 4.675, 2.296], [-4.858, -0.935, 2.296], [-6.478, 1.87, 2.296], [-1.619, -0.935, 2.296], [-3.239, 1.87, 2.296], [-4.858, 4.675, 2.296], [-4.858, -2.805, 2.929], [-6.478, 0.0, 2.929], [-3.239, 0.0, 2.929], [-4.858, 2.805, 2.929], [0.0, 0.0, 2.929], [-1.619, 2.805, 2.929], [-3.239, 5.61, 2.929], [-4.844, -2.818, 4.914], [-6.482, 0.0, 4.93], [-3.227, 0.013, 4.9], [-4.86, 2.819, 4.929], [-0.01, -0.008, 4.903], [-1.624, 2.793, 4.924], [-3.254, 5.615, 4.943], [-6.467, -3.754, 5.497], [-1.632, 4.661, 5.504], [-4.832, -0.941, 5.471], [-6.488, 1.889, 5.508], [-1.625, -0.917, 5.539], [-3.254, 1.863, 5.531], [-4.864, 4.672, 5.578], [-3.221, 5.669, 8.041], [-4.884, 2.766, 8.146], [-4.793, -0.932, 7.446], [-6.44, -3.771, 7.48], [-6.508, 1.905, 7.506], [-1.629, -0.884, 7.535], [-1.635, 4.626, 7.528], [-1.609, 2.696, 8.036], [-6.432, -0.002, 7.909], [-3.282, 1.849, 7.53], [-4.869, 4.674, 7.617], [-3.254, -0.001, 8.242], [-4.919, -2.747, 8.132], [-0.016, 0.016, 8.218], [-1.545, 4.507, 10.22], [-6.435, -0.09, 9.865], [-4.873, 4.772, 10.336], [-3.067, 1.99, 10.941], [-1.474, 2.625, 10.029], [-3.278, 0.084, 10.217], [-4.87, -2.663, 10.121], [-0.033, -0.019, 10.203], [-4.926, 2.807, 10.228], [-3.161, 5.638, 10.096], [-6.666, 1.591, 10.741], [-4.944, -0.816, 10.99], [-6.302, -3.777, 11.046], [-1.73, -0.837, 11.052], [-2.18, 5.5, 12.487], [-5.215, 2.769, 12.387], [-7.883, 2.408, 13.016], [-6.868, -2.014, 12.982], [-3.649, 0.65, 13.035], [-4.675, 5.186, 13.098], [-6.202, 0.492, 13.36], [-5.332, -3.871, 13.654], [-2.024, -1.11, 13.716], [-2.971, 3.212, 13.516], [-4.558, -1.477, 14.679], [-1.334, 1.35, 14.646], [-5.358, 2.703, 14.914], [-2.105, 5.506, 14.951], [-6.95, -1.94, 15.481], [-7.78, 2.256, 15.558], [-3.743, 0.825, 15.509], [-4.56, 5.048, 15.607], [-2.926, 3.18, 16.379], [-6.165, 0.385, 16.388], [-2.115, -1.022, 16.426], [-5.362, -3.828, 16.406], [-4.56, -1.481, 17.277], [-1.318, 1.34, 17.244], [-5.344, 2.7, 17.386], [-2.099, 5.505, 17.381], [-3.723, 0.836, 18.151], [-6.965, -1.971, 18.137], [-4.552, 5.059, 18.184], [-7.793, 2.265, 18.14], [-5.346, -3.816, 19.028], [-2.124, -1.026, 19.008], [-6.153, 0.376, 19.016], [-2.933, 3.18, 19.037], [-4.541, -1.489, 19.897], [-1.314, 1.313, 19.811], [-5.345, 2.71, 19.961], [-2.117, 5.532, 19.893], [-7.778, 2.259, 20.699], [-4.553, 5.081, 20.777], [-6.951, -1.924, 20.719], [-3.753, 0.802, 20.754], [-5.344, -3.82, 21.601], [-2.132, -1.023, 21.646], [-6.14, 0.395, 21.647], [-2.94, 3.196, 21.585]]}, "structure_relaxed_in_r2scan": {"lattice_angstrom": [[-1.619, 8.415, 0.0], [-6.478, -5.61, 0.0], [3.249, -2.136, 37.164]], "species": ["Ru", "Ru", "Ru", "Ru", "Ga", "Ga", "Ga", "Ga", "Ru", "Ru", "Ga", "Ga", "Ga", "Zn", "O", "O", "O", "O", "O", "O", "O", "Zn", "Zn", "Zn", "Zn", "Zn", "Zn", "O", "O", "O", "O", "O", "O", "O", "Zn", "Zn", "Zn", "Zn", "Zn", "Zn", "Zn", "O", "O", "O", "O", "O", "O", "O", "Zn", "Zn", "Zn", "Zn", "Zn", "Zn", "Zn", "O", "O", "O", "O", "O", "O", "O", "Zn", "Zn", "Zn", "Zn", "Zn", "Zn", "Zn", "O", "O", "O", "O", "O", "O", "O", "Zn", "Zn", "Zn", "Zn", "Zn", "Zn", "Zn", "O", "O", "O", "O", "O", "O", "O", "Zn", "Zn", "Zn", "Zn", "Zn", "Zn", "Zn", "O", "O", "O", "O", "O", "O", "O", "Zn", "Zn", "Zn", "Zn", "Zn", "Zn", "Zn", "Zn", "Zn", "O", "O", "O", "O", "O", "Zn", "Zn", "O", "O", "Zn", "Zn", "Zn", "Zn", "O", "Zn", "Zn", "O", "O", "O", "O", "O", "O", "Zn", "Zn", "Zn", "Zn", "Ga", "Ga", "Ga", "Ga", "Ga", "Ga", "Ru", "Ru", "Ru", "Ru", "Ga", "Ga", "Ga", "Ga", "Ru", "Ru", "Ru", "Ru", "Ga", "Ga", "Ga", "Ga", "Ru", "Ru", "Ru", "Ru", "Ga", "Ga", "Ga", "Ga", "Ru", "Ru", "Ru", "Ru", "Ga", "Ga", "Ga", "Ga", "Ru", "Ru", "Ru", "Ru", "Ga", "Ga", "Ga", "Ga"], "cartesian_positions_angstrom": [[-4.576, 3.461, -14.872], [-3.7, -0.686, -14.74], [-6.975, -3.544, -14.602], [-7.791, 0.657, -14.479], [-2.942, 1.594, -13.954], [-6.986, 3.025, -13.868], [-3.706, 5.747, -13.887], [-6.158, -1.206, -13.8], [-2.14, 3.798, -13.05], [-4.441, -3.031, -13.025], [-3.536, -0.749, -12.417], [-4.576, 3.446, -12.445], [-7.951, 0.818, -12.038], [-6.514, -3.889, -11.607], [-1.622, 8.146, -10.999], [-1.642, 2.762, -11.046], [-4.928, -2.832, -10.804], [-6.634, 0.128, -10.712], [-3.325, -0.126, -10.688], [-4.783, 2.849, -10.665], [-3.021, 5.686, -10.737], [-3.128, 1.826, -10.175], [-5.141, -1.026, -10.096], [-1.597, 4.45, -10.048], [-4.822, 4.885, -10.162], [-1.581, -0.895, -9.986], [-6.44, 2.016, -10.007], [-3.229, 1.858, -8.209], [-4.901, -0.932, -8.161], [-1.62, 4.63, -8.113], [-1.625, -0.918, -8.071], [-4.833, 4.721, -8.202], [-6.463, 1.895, -8.083], [-6.481, -3.756, -8.089], [-3.221, 5.605, -7.497], [-4.899, -2.838, -7.561], [-3.287, 0.003, -7.519], [-1.581, 2.736, -7.503], [-6.502, 0.01, -7.492], [-4.811, 2.85, -7.544], [-6.471, -5.552, -7.476], [-4.846, -2.802, -5.549], [-6.479, 0.002, -5.524], [-3.252, 0.004, -5.544], [-4.847, 2.815, -5.562], [0.002, -0.008, -5.492], [-1.63, 2.802, -5.514], [-3.237, 5.611, -5.528], [-6.469, -3.733, -4.919], [-1.621, 4.669, -4.906], [-4.861, -0.946, -4.911], [-6.463, 1.877, -4.912], [-1.628, -0.93, -4.91], [-3.244, 1.87, -4.905], [-4.862, 4.679, -4.91], [-6.478, -3.74, -2.929], [-1.619, 4.675, -2.929], [-4.858, -0.935, -2.929], [-6.478, 1.87, -2.929], [-1.619, -0.935, -2.929], [-3.239, 1.87, -2.929], [-4.858, 4.675, -2.929], [-4.858, -2.805, -2.296], [-6.478, 0.0, -2.296], [-3.239, 0.0, -2.296], [-4.858, 2.805, -2.296], [0.0, 0.0, -2.296], [-1.619, 2.805, -2.296], [-3.239, 5.61, -2.296], [-4.858, -2.805, -0.316], [-6.478, 0.0, -0.316], [-3.239, 0.0, -0.316], [-4.858, 2.805, -0.316], [0.0, 0.0, -0.316], [-1.619, 2.805, -0.316], [-3.239, 5.61, -0.316], [-6.478, -3.74, 0.316], [-1.619, 4.675, 0.316], [-4.858, -0.935, 0.316], [-6.478, 1.87, 0.316], [-1.619, -0.935, 0.316], [-3.239, 1.87, 0.316], [-4.858, 4.675, 0.316], [-6.478, -3.74, 2.296], [-1.619, 4.675, 2.296], [-4.858, -0.935, 2.296], [-6.478, 1.87, 2.296], [-1.619, -0.935, 2.296], [-3.239, 1.87, 2.296], [-4.858, 4.675, 2.296], [-4.858, -2.805, 2.929], [-6.478, 0.0, 2.929], [-3.239, 0.0, 2.929], [-4.858, 2.805, 2.929], [0.0, 0.0, 2.929], [-1.619, 2.805, 2.929], [-3.239, 5.61, 2.929], [-4.848, -2.82, 4.903], [-6.484, 0.002, 4.919], [-3.229, 0.015, 4.891], [-4.861, 2.819, 4.916], [-0.01, -0.008, 4.894], [-1.627, 2.789, 4.912], [-3.259, 5.617, 4.93], [-6.469, -3.753, 5.51], [-1.637, 4.661, 5.502], [-4.833, -0.941, 5.476], [-6.487, 1.892, 5.521], [-1.627, -0.914, 5.547], [-3.258, 1.864, 5.546], [-4.868, 4.671, 5.591], [-3.226, 5.667, 8.056], [-4.89, 2.773, 8.186], [-4.799, -0.933, 7.436], [-6.445, -3.769, 7.476], [-6.509, 1.907, 7.502], [-1.633, -0.88, 7.524], [-1.644, 4.624, 7.497], [-1.614, 2.704, 8.056], [-6.442, -0.006, 7.916], [-3.292, 1.852, 7.529], [-4.877, 4.673, 7.603], [-3.262, -0.002, 8.259], [-4.921, -2.745, 8.158], [-0.019, 0.016, 8.239], [-1.576, 4.522, 10.284], [-6.469, -0.088, 9.849], [-4.881, 4.793, 10.419], [-3.053, 1.984, 10.963], [-1.482, 2.638, 10.032], [-3.293, 0.075, 10.217], [-4.88, -2.653, 10.129], [-0.027, -0.018, 10.207], [-4.912, 2.822, 10.237], [-3.18, 5.654, 10.068], [-6.667, 1.574, 10.768], [-4.982, -0.786, 11.021], [-6.297, -3.783, 11.06], [-1.75, -0.842, 11.069], [-2.166, 5.479, 12.553], [-5.211, 2.759, 12.403], [-7.89, 2.41, 13.037], [-6.82, -2.013, 12.979], [-3.607, 0.646, 13.049], [-4.689, 5.202, 13.099], [-6.198, 0.501, 13.331], [-5.334, -3.888, 13.699], [-2.009, -1.126, 13.748], [-2.986, 3.205, 13.541], [-4.543, -1.478, 14.699], [-1.342, 1.342, 14.638], [-5.339, 2.691, 14.935], [-2.095, 5.51, 14.989], [-6.942, -1.937, 15.464], [-7.754, 2.249, 15.566], [-3.75, 0.818, 15.509], [-4.562, 5.046, 15.599], [-2.926, 3.175, 16.373], [-6.162, 0.384, 16.399], [-2.106, -1.03, 16.428], [-5.359, -3.833, 16.41], [-4.561, -1.462, 17.282], [-1.322, 1.346, 17.219], [-5.325, 2.697, 17.413], [-2.082, 5.501, 17.399], [-3.71, 0.83, 18.159], [-6.957, -1.989, 18.136], [-4.551, 5.068, 18.18], [-7.794, 2.271, 18.13], [-5.338, -3.831, 19.001], [-2.113, -1.032, 19.014], [-6.156, 0.374, 19.01], [-2.933, 3.18, 19.008], [-4.535, -1.496, 19.89], [-1.304, 1.327, 19.781], [-5.34, 2.71, 19.976], [-2.117, 5.515, 19.896], [-7.787, 2.242, 20.698], [-4.549, 5.082, 20.774], [-6.922, -1.901, 20.728], [-3.746, 0.797, 20.77], [-5.338, -3.83, 21.563], [-2.136, -1.033, 21.632], [-6.126, 0.406, 21.63], [-2.939, 3.198, 21.564]]}}], "notes_on_the_results": {"notes": ["at electron barriers under 0.37 eV the Fermi level is inside r²SCAN's own conduction band, whose electrons may hold the barrier up", "the search could add or remove atoms at the chemical potentials given, as if from a reservoir, and the interface energy includes what that gained; had the two crystals been their only source, with pure elements left over, the same cells would give 1.79 J/m², or less if those elements reacted in turn"]}, "run_times": ["structure search with the learned potential PET-MAD, 4 runs (106 to 194 atoms): 346 to 904 s each on 16 vCPUs (AMD EPYC, Intel Xeon).", "r²SCAN relaxation in our DFT code (185 atoms): 326 s on 16 vCPUs (Intel Xeon).", "r²SCAN single point in our DFT code (185 atoms): 862 s on 16 vCPUs (AMD EPYC)."]}